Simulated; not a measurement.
{"material": "amorphous La₀.₅Si₀.₅O₁.₅N₀.₁₇ on monolayer MoTe₂", "family": "amorphous insulators on monolayer channels", "design": {"channel": "MoTe2", "host": "Si", "guest": "La", "share": 0.5, "nitrogen": 0.1}, "what": "one periodic stack of amorphous La₀.₅Si₀.₅O₁.₅N₀.₁₇ and monolayer MoTe₂, with two interfaces", "formula": "La27Mo12H8N9O85Si27Te24", "method": "A stack is periodic, with one perfect trigonal prismatic sheet of 12 formula units between the two faces of a film of the insulator. The film was melted and quenched alone by the learned potential PET-MAD, with every mass set to 25 u, and four hydrogens on each face, which extra anions balance (two H₂O in an oxide). Restraints kept it within 21 Å, the anions apart, and each hydrogen on an anion near its face. That potential, with D3's dispersion, laid the sheet on the film and set the stack's height. Then r²SCAN+rVV10 relaxed its atoms for up to about eight steps at Γ, and r²SCAN at one other k-point lined up the sheet and the film's middle by the potentials at their atoms. The insulator's edges are medians over 6 cells of the glass alone, which PET-MAD quenched and r²SCAN relaxed. They are from PBE0 with 1/ε∞ of exact exchange, in one snapshot of PET-MAD's zero-point and 300 K vibrations. The sheet is cut from the 2H crystal, as r²SCAN+rVV10 relaxes that. Its edges are the free sheet's in HSE06, each moved as spin–orbit coupling moves r²SCAN's. The code is our DFT code, but for the crystal, the spin–orbit shifts and the glass's ε∞, which are VASP's.", "check_against_measurements": {"summary": "This method failed its check, against 20 barriers for holes by photoemission on MoS₂ and WS₂ of one or more layers. A change of insulator was 1.31 eV off (root mean square), where 0.5 was allowed and predicting no change gives 1.28. The values were 1.0 eV off, and the worst, one each of TiO₂ and ZnO, 2.5 eV. Three changes of channel on silica were 0.95 eV off, against 0.57. Six conduction edges by internal photoemission were from 0.4 eV too low to 1.4 eV too high. These figures are from before hydrogen was tethered to the anions in the melt. The channel's gap, which the barrier for electrons subtracts, is unchecked, as are the density, the permittivity and the bonds.", "properties": {}}, "caveats": ["The barriers rest on the dipoles of the film's faces, which the potential and the assumed amount of hydrogen set, and the standard errors leave that out. The potential feels no long-range field, and nothing keeps a film unpolarised. So a stack's barriers are for the film's middle, between faces whose own can differ by 2 eV. An insulator that is grown on a sheet may meet it quite differently, and its screening of the sheet's gap isn't included.", "A stack has a gap if r²SCAN gives it over 0.3 eV at its one k-point. The others are averaged in, and the mean is unsound if they are the majority.", "By our own rule, a cell is partly crystallised if its cations' strongest Bragg peak is over half a perfect crystal's. Glassy ones have 0.15 to 0.4 of it, and some lie between.", "The hybrid's gaps of these glasses can miss those of real films by about 2 eV either way. Silica's is 9.9 eV against a measured 8.9 (Afanas'ev and Stesmans, 2000).", "The quick quench leaves defects in some films, such as molecules of water, or silicon with under four anions."], "against_photoemission": "This very pair wasn't compared. In the check's SiO₂ on multilayer MoTe₂, the insulator's conduction edge over the channel's valence edge is 0.28 eV below one group's measured value. Nitrogen moves the valence edge, and this design may miss by another amount.", "this_stack": {"electron_barrier_ev": 2.599, "hole_barrier_ev": 1.753, "r2scan_gap_at_one_k_point_ev": 1.364}, "mean_of_all_stacks": {"electron_barrier_ev": 2.622, "hole_barrier_ev": 1.726, "percent_with_a_gap": 100.0}, "partly_crystallised": false, "strongest_bragg_peak_of_the_cations": 0.217, "closest_pair_across_without_hydrogen": {"atoms": "Te–O", "angstrom": 2.94}, "hydrogens_on_no_anion": 0, "oxygens_with_two_or_more_hydrogens": 0, "silicons_with_under_four_anions": 1, "quench_ps": 15.0, "structure_from_learned_potential": {"lattice_angstrom": [[12.271, 0.0, 0.0], [-6.135, 10.627, 0.0], [0.0, 0.0, 26.385]], "sites_fractional": [["Mo", 0.1466, 0.6612, 0.0728], ["Te", 0.8129, 0.3266, 0.0047], ["Te", 0.8154, 0.3285, 0.1405], ["Mo", 0.3154, 0.998, 0.074], ["Te", 0.9822, 0.6594, 0.0033], ["Te", 0.9815, 0.6613, 0.1411], ["Mo", 0.1474, 0.1605, 0.0711], ["Te", 0.8156, 0.8288, 0.0048], ["Te", 0.8132, 0.8257, 0.137], ["Mo", 0.317, 0.4944, 0.0707], ["Te", 0.9803, 0.1611, 0.0032], ["Te", 0.9799, 0.1594, 0.1391], ["Mo", 0.4824, 0.8274, 0.0717], ["Te", 0.1472, 0.4947, 0.0045], ["Te", 0.1485, 0.4916, 0.1383], ["Mo", 0.4825, 0.3286, 0.0723], ["Te", 0.1504, 0.9943, 0.0035], ["Te", 0.1464, 0.9944, 0.1401], ["Mo", 0.6459, 0.6581, 0.0707], ["Te", 0.3158, 0.327, 0.003], ["Te", 0.3139, 0.327, 0.1389], ["Mo", 0.813, 0.9957, 0.0713], ["Te", 0.4817, 0.6609, 0.0025], ["Te", 0.4821, 0.6598, 0.1394], ["Mo", 0.6479, 0.1605, 0.0728], ["Te", 0.3126, 0.8315, 0.007], ["Te", 0.316, 0.8281, 0.1403], ["Mo", 0.816, 0.4958, 0.0723], ["Te", 0.4816, 0.1604, 0.005], ["Te", 0.4832, 0.1635, 0.1416], ["Mo", 0.9841, 0.8265, 0.0716], ["Te", 0.6482, 0.4924, 0.0032], ["Te", 0.6488, 0.4955, 0.1403], ["Mo", 0.9795, 0.326, 0.0717], ["Te", 0.6468, 0.9952, 0.0031], ["Te", 0.6475, 0.9931, 0.1401], ["O", 0.6616, 0.4775, 0.743], ["Si", 0.6173, 0.3433, 0.576], ["La", 0.2012, 0.9126, 0.375], ["Si", 0.3314, 0.5591, 0.7029], ["La", 0.6177, 0.2104, 0.3054], ["La", 0.125, 0.1687, 0.5765], ["O", 0.8605, 0.4715, 0.7852], ["La", 0.3233, 0.2558, 0.4042], ["O", 0.2116, 0.4011, 0.5798], ["Si", 0.7539, 0.2539, 0.4102], ["O", 0.1488, 0.0633, 0.3538], ["O", 0.845, 0.818, 0.3447], ["O", 0.6353, 0.1972, 0.4527], ["Si", 0.6719, 0.1145, 0.693], ["O", 0.0174, 0.7422, 0.5956], ["O", 0.7192, 0.1321, 0.6346], ["O", 0.0638, 0.585, 0.5076], ["Si", 0.5177, 0.3932, 0.2919], ["O", 0.8163, 0.7181, 0.8865], ["O", 0.627, 0.7862, 0.6554], ["O", 0.8408, 0.3425, 0.2878], ["O", 0.7041, 0.9458, 0.5413], ["O", 0.3972, 0.4759, 0.6795], ["N", 0.0608, 0.7621, 0.8525], ["La", 0.7793, 0.7169, 0.2662], ["Si", 0.2118, 0.6588, 0.526], ["La", 0.9426, 0.4118, 0.7092], ["O", 0.7576, 0.9451, 0.4328], ["O", 0.4268, 0.1079, 0.5012], ["O", 0.1168, 0.5194, 0.3571], ["O", 0.7249, 0.1478, 0.3694], ["Si", 0.5082, 0.7236, 0.3418], ["O", 0.6667, 0.4625, 0.839], ["O", 0.8938, 0.6352, 0.2818], ["O", 0.2962, 0.0465, 0.7917], ["N", 0.1846, 0.5741, 0.2608], ["N", 0.9237, 0.0304, 0.6052], ["Si", 0.9321, 0.0145, 0.801], ["O", 0.9568, 0.3827, 0.8838], ["O", 0.2248, 0.2221, 0.6559], ["Si", 0.907, 0.9973, 0.4457], ["La", 0.4813, 0.27, 0.8006], ["La", 0.7548, 0.9837, 0.3413], ["O", 0.408, 0.3832, 0.8461], ["O", 0.5369, 0.6432, 0.3866], ["O", 0.4066, 0.7091, 0.6903], ["La", 0.8241, 0.9534, 0.6796], ["O", 0.1102, 0.8363, 0.6825], ["O", 0.205, 0.0044, 0.56], ["Si", 0.9769, 0.7343, 0.6565], ["O", 0.2449, 0.8045, 0.5303], ["O", 0.4754, 0.1524, 0.8713], ["O", 0.9611, 0.9142, 0.8297], ["Si", 0.7121, 0.6707, 0.537], ["O", 0.3457, 0.0582, 0.6665], ["O", 0.3145, 0.5315, 0.7612], ["O", 0.4941, 0.6946, 0.8465], ["O", 0.4244, 0.4291, 0.2632], ["Si", 0.8406, 0.9597, 0.553], ["La", 0.0294, 0.8028, 0.5057], ["O", 0.7131, 0.1817, 0.8939], ["O", 0.2746, 0.204, 0.505], ["O", 0.0028, 0.3992, 0.6173], ["N", 0.9294, 0.8716, 0.4438], ["O", 0.2014, 0.9785, 0.4615], ["La", 0.2073, 0.3545, 0.8107], ["O", 0.1553, 0.1631, 0.2338], ["Si", 0.2256, 0.6326, 0.3235], ["O", 0.4991, 0.9541, 0.8765], ["O", 0.7509, 0.6265, 0.4066], ["La", 0.5631, 0.5542, 0.8772], ["O", 0.8241, 0.8174, 0.5463], ["O", 0.9391, 0.0461, 0.5064], ["N", 0.5998, 0.9572, 0.7074], ["Si", 0.1547, 0.4732, 0.6118], ["N", 0.2352, 0.5236, 0.867], ["O", 0.5431, 0.3797, 0.535], ["O", 0.5304, 0.4389, 0.4222], ["O", 0.614, 0.1085, 0.8058], ["Si", 0.4899, 0.0719, 0.4524], ["O", 0.4186, 0.059, 0.4002], ["O", 0.6139, 0.5244, 0.3265], ["O", 0.7211, 0.3239, 0.5437], ["O", 0.6117, 0.7667, 0.2979], ["O", 0.7841, 0.9773, 0.7996], ["Si", 0.0251, 0.0593, 0.2564], ["La", 0.2218, 0.365, 0.2717], ["O", 0.6445, 0.0428, 0.2765], ["Si", 0.3541, 0.6735, 0.8606], ["O", 0.4673, 0.3102, 0.6753], ["O", 0.0368, 0.3969, 0.7794], ["La", 0.5569, 0.8068, 0.4616], ["Si", 0.0705, 0.1428, 0.3545], ["O", 0.3643, 0.7416, 0.9159], ["Si", 0.605, 0.5592, 0.3852], ["N", 0.972, 0.1108, 0.3027], ["Si", 0.3419, 0.322, 0.6889], ["La", 0.6929, 0.4317, 0.4663], ["O", 0.1978, 0.6145, 0.5886], ["O", 0.622, 0.6074, 0.5849], ["O", 0.2284, 0.7622, 0.3331], ["La", 0.8449, 0.2177, 0.8217], ["O", 0.5107, 0.964, 0.477], ["N", 0.1882, 0.2994, 0.3539], ["La", 0.5597, 0.8912, 0.7963], ["N", 0.9906, 0.1256, 0.4089], ["La", 0.6539, 0.5816, 0.6673], ["O", 0.8024, 0.6089, 0.5213], ["O", 0.7987, 0.1988, 0.727], ["La", 0.2611, 0.8691, 0.6135], ["O", 0.8847, 0.3313, 0.4388], ["O", 0.5239, 0.2033, 0.6026], ["Si", 0.4783, 0.1848, 0.6619], ["Si", 0.9316, 0.7695, 0.841], ["O", 0.6119, 0.3676, 0.2584], ["O", 0.9821, 0.0197, 0.7427], ["O", 0.9908, 0.7283, 0.3932], ["O", 0.3189, 0.6355, 0.5012], ["Si", 0.7603, 0.5219, 0.7896], ["Si", 0.5276, 0.8367, 0.6639], ["La", 0.9129, 0.5096, 0.5786], ["O", 0.3602, 0.6334, 0.3263], ["Si", 0.2794, 0.0744, 0.5076], ["Si", 0.8822, 0.7707, 0.3956], ["O", 0.7273, 0.3599, 0.3818], ["O", 0.8382, 0.6767, 0.7951], ["Si", 0.5789, 0.1065, 0.8672], ["O", 0.3153, 0.752, 0.8204], ["La", 0.2802, 0.9212, 0.8575], ["O", 0.8635, 0.7629, 0.668], ["La", 0.0968, 0.3684, 0.4212], ["O", 0.9488, 0.9191, 0.2383], ["O", 0.3084, 0.2768, 0.7473], ["O", 0.5821, 0.1816, 0.6989], ["O", 0.4508, 0.2767, 0.3316], ["O", 0.5304, 0.8429, 0.3749], ["La", 0.4002, 0.4728, 0.5194], ["La", 0.0591, 0.5654, 0.8365], ["La", 0.6217, 0.0725, 0.5593], ["O", 0.9383, 0.5885, 0.6693], ["O", 0.0101, 0.1548, 0.8251], ["O", 0.7007, 0.4431, 0.6191], ["O", 0.2817, 0.3975, 0.4534], ["La", 0.9192, 0.5304, 0.3396], ["O", 0.4735, 0.8846, 0.617], ["O", 0.1963, 0.4974, 0.6724], ["O", 0.6114, 0.6529, 0.4928], ["La", 0.178, 0.0298, 0.7257], ["H", 0.2451, 0.6371, 0.2351], ["H", 0.616, 0.9894, 0.2471], ["H", 0.0977, 0.5541, 0.249], ["H", 0.8735, 0.2855, 0.2865], ["H", 0.8955, 0.3475, 0.9108], ["H", 0.2105, 0.4976, 0.9038], ["H", 0.4311, 0.831, 0.9118], ["H", 0.8437, 0.7676, 0.9173]]}, "structure_after_r2scan": {"lattice_angstrom": [[12.271, 0.0, 0.0], [-6.135, 10.627, 0.0], [0.0, 0.0, 26.385]], "sites_fractional": [["Mo", 0.0728, 0.5998, 0.0711], ["Te", 0.7555, 0.2843, 0.009], ["Te", 0.7558, 0.283, 0.1339], ["Mo", 0.2575, 0.9664, 0.0713], ["Te", 0.9233, 0.6144, 0.9992], ["Te", 0.9232, 0.6161, 0.1429], ["Mo", 0.0736, 0.1, 0.0704], ["Te", 0.756, 0.7823, 0.0096], ["Te", 0.7548, 0.7785, 0.1328], ["Mo", 0.2566, 0.4634, 0.0695], ["Te", 0.9212, 0.1147, 0.9993], ["Te", 0.9233, 0.1161, 0.1417], ["Mo", 0.4377, 0.7814, 0.0702], ["Te", 0.0877, 0.4476, 0.9999], ["Te", 0.0879, 0.445, 0.1404], ["Mo", 0.4414, 0.2832, 0.0701], ["Te", 0.0905, 0.9491, 0.9995], ["Te", 0.09, 0.9485, 0.1412], ["Mo", 0.5736, 0.5979, 0.0707], ["Te", 0.2573, 0.2811, 0.0077], ["Te", 0.2585, 0.2836, 0.1309], ["Mo", 0.7566, 0.9639, 0.0715], ["Te", 0.4245, 0.6142, 0.9995], ["Te", 0.4223, 0.6142, 0.1412], ["Mo", 0.5752, 0.1012, 0.0712], ["Te", 0.2543, 0.7841, 0.0096], ["Te", 0.2561, 0.7822, 0.1329], ["Mo", 0.7571, 0.466, 0.0713], ["Te", 0.424, 0.1147, 0.9997], ["Te", 0.4239, 0.1172, 0.1426], ["Mo", 0.9389, 0.7807, 0.0704], ["Te", 0.5914, 0.4497, 0.9991], ["Te", 0.5899, 0.4493, 0.1425], ["Mo", 0.9349, 0.2802, 0.0704], ["Te", 0.5917, 0.9505, 0.0004], ["Te", 0.5883, 0.9472, 0.1416], ["O", 0.6682, 0.4908, 0.7437], ["Si", 0.6399, 0.359, 0.5774], ["La", 0.2181, 0.9139, 0.3769], ["Si", 0.3391, 0.569, 0.7014], ["La", 0.6577, 0.2388, 0.302], ["La", 0.1373, 0.1813, 0.577], ["O", 0.8828, 0.4955, 0.775], ["La", 0.339, 0.2542, 0.4048], ["O", 0.2339, 0.4155, 0.5771], ["Si", 0.7757, 0.2681, 0.4121], ["O", 0.158, 0.0542, 0.3539], ["O", 0.8545, 0.8286, 0.3471], ["O", 0.6486, 0.2136, 0.4504], ["Si", 0.6748, 0.1255, 0.6982], ["O", 0.0372, 0.754, 0.5957], ["O", 0.7327, 0.1409, 0.6412], ["O", 0.0801, 0.6096, 0.5032], ["Si", 0.5275, 0.3978, 0.2935], ["O", 0.8377, 0.7339, 0.8889], ["O", 0.648, 0.8127, 0.6606], ["O", 0.878, 0.3706, 0.2855], ["O", 0.718, 0.9537, 0.5447], ["O", 0.4074, 0.4875, 0.6803], ["N", 0.0749, 0.7747, 0.8482], ["La", 0.7759, 0.7147, 0.2698], ["Si", 0.2276, 0.6754, 0.5226], ["La", 0.9559, 0.4121, 0.7051], ["O", 0.77, 0.9595, 0.4352], ["O", 0.4424, 0.1216, 0.5027], ["O", 0.1268, 0.503, 0.3524], ["O", 0.7487, 0.1671, 0.3689], ["Si", 0.5196, 0.7357, 0.3462], ["O", 0.6909, 0.463, 0.8377], ["O", 0.9068, 0.6525, 0.2855], ["O", 0.3086, 0.0596, 0.7901], ["N", 0.2062, 0.5699, 0.2585], ["N", 0.9364, 0.0437, 0.6084], ["Si", 0.945, 0.0298, 0.8023], ["O", 0.9475, 0.4205, 0.8791], ["O", 0.2333, 0.2341, 0.6568], ["Si", 0.9174, 0.0031, 0.4483], ["La", 0.4994, 0.2769, 0.7974], ["La", 0.7679, 0.9929, 0.344], ["O", 0.4308, 0.4001, 0.8418], ["O", 0.5496, 0.6567, 0.3914], ["O", 0.4164, 0.7183, 0.688], ["La", 0.8336, 0.9963, 0.6834], ["O", 0.1312, 0.8439, 0.6834], ["O", 0.2191, 0.016, 0.5608], ["Si", 0.9991, 0.7381, 0.6571], ["O", 0.2654, 0.8222, 0.5295], ["O", 0.4858, 0.1699, 0.8736], ["O", 0.9725, 0.9262, 0.8292], ["Si", 0.7281, 0.6818, 0.5382], ["O", 0.3597, 0.0728, 0.6659], ["O", 0.3137, 0.5416, 0.7597], ["O", 0.5051, 0.7047, 0.8442], ["O", 0.4241, 0.4149, 0.2626], ["Si", 0.8546, 0.968, 0.5565], ["La", 0.0448, 0.8183, 0.5068], ["O", 0.7204, 0.186, 0.8969], ["O", 0.2967, 0.2231, 0.51], ["O", 0.0173, 0.3998, 0.6116], ["N", 0.9316, 0.8731, 0.4477], ["O", 0.2165, 0.0027, 0.4616], ["La", 0.2224, 0.3636, 0.81], ["O", 0.1446, 0.1443, 0.2285], ["Si", 0.234, 0.6238, 0.3218], ["O", 0.5035, 0.9683, 0.8761], ["O", 0.7608, 0.6325, 0.4058], ["La", 0.5893, 0.568, 0.8699], ["O", 0.84, 0.8271, 0.5504], ["O", 0.9521, 0.0537, 0.5091], ["N", 0.5957, 0.9685, 0.7115], ["Si", 0.1696, 0.4823, 0.6079], ["N", 0.2456, 0.5317, 0.8667], ["O", 0.5637, 0.3928, 0.5364], ["O", 0.5403, 0.4466, 0.4251], ["O", 0.6245, 0.1321, 0.8077], ["Si", 0.507, 0.0846, 0.455], ["O", 0.4284, 0.0586, 0.4038], ["O", 0.6076, 0.5312, 0.3286], ["O", 0.7416, 0.337, 0.5446], ["O", 0.6217, 0.7789, 0.3017], ["O", 0.796, 0.9898, 0.7997], ["Si", 0.0144, 0.0517, 0.2542], ["La", 0.2203, 0.3488, 0.2701], ["O", 0.6682, 0.0607, 0.2757], ["Si", 0.3656, 0.6817, 0.861], ["O", 0.479, 0.3251, 0.6727], ["O", 0.0445, 0.3973, 0.778], ["La", 0.5695, 0.8178, 0.4656], ["Si", 0.0838, 0.1369, 0.355], ["O", 0.3805, 0.749, 0.9169], ["Si", 0.6123, 0.5677, 0.3882], ["N", 0.9843, 0.1117, 0.3044], ["Si", 0.3534, 0.3341, 0.6887], ["La", 0.7101, 0.4453, 0.4667], ["O", 0.2065, 0.6215, 0.5841], ["O", 0.6337, 0.619, 0.5851], ["O", 0.2104, 0.7391, 0.3336], ["La", 0.8587, 0.235, 0.8255], ["O", 0.5363, 0.9845, 0.4819], ["N", 0.2046, 0.2917, 0.3529], ["La", 0.5717, 0.9071, 0.7992], ["N", 0.0072, 0.1257, 0.4098], ["La", 0.6707, 0.5999, 0.6673], ["O", 0.8188, 0.6205, 0.5225], ["O", 0.8041, 0.2025, 0.7319], ["La", 0.2795, 0.8817, 0.6132], ["O", 0.9015, 0.328, 0.4446], ["O", 0.5463, 0.2178, 0.6038], ["Si", 0.4916, 0.2002, 0.6615], ["Si", 0.944, 0.7819, 0.8405], ["O", 0.6358, 0.3942, 0.2602], ["O", 0.9978, 0.0427, 0.7439], ["O", 0.0041, 0.7417, 0.3961], ["O", 0.3337, 0.6517, 0.4972], ["Si", 0.7755, 0.533, 0.7869], ["Si", 0.5383, 0.8511, 0.666], ["La", 0.9364, 0.5246, 0.5762], ["O", 0.374, 0.6434, 0.3296], ["Si", 0.296, 0.0906, 0.5096], ["Si", 0.8913, 0.7793, 0.3975], ["O", 0.7646, 0.3843, 0.3845], ["O", 0.8416, 0.6867, 0.7974], ["Si", 0.5871, 0.1218, 0.869], ["O", 0.3247, 0.7618, 0.8223], ["La", 0.2891, 0.9371, 0.8568], ["O", 0.8813, 0.7558, 0.6712], ["La", 0.1092, 0.3642, 0.4196], ["O", 0.917, 0.9171, 0.2339], ["O", 0.3224, 0.2865, 0.7469], ["O", 0.5928, 0.2006, 0.702], ["O", 0.4743, 0.2803, 0.3329], ["O", 0.5397, 0.8549, 0.3789], ["La", 0.4184, 0.4772, 0.5165], ["La", 0.0818, 0.5861, 0.8268], ["La", 0.6481, 0.0913, 0.5614], ["O", 0.9743, 0.5948, 0.6664], ["O", 0.0202, 0.1669, 0.8296], ["O", 0.7229, 0.4594, 0.6205], ["O", 0.2938, 0.3981, 0.4515], ["La", 0.9526, 0.5567, 0.3409], ["O", 0.4903, 0.9001, 0.6175], ["O", 0.2066, 0.5075, 0.6689], ["O", 0.6306, 0.6651, 0.4927], ["La", 0.1862, 0.0372, 0.7239], ["H", 0.271, 0.6321, 0.2338], ["H", 0.6345, 0.0012, 0.2482], ["H", 0.12, 0.5472, 0.2448], ["H", 0.9121, 0.315, 0.2891], ["H", 0.8717, 0.4005, 0.8985], ["H", 0.2174, 0.5058, 0.9032], ["H", 0.441, 0.8394, 0.9129], ["H", 0.8618, 0.7876, 0.9184]]}, "definitions": "The barrier for holes is the channel's valence edge less the insulator's, and that for electrons is the insulator's conduction edge less the channel's. By our own rule, the glass's valence edge passes over one filled level for every 20 anions, which in oxides usually puts it 0.2 to 0.7 eV under the highest, and with nitrogen can put it further. Its conduction edge passes over up to as many empty levels that are spread over fewer than ten atoms.", "run_times": ["r²SCAN and HSE06 on the channel in our DFT code, 2 runs (3 to 12 atoms): 17 to 235 s each on 16 vCPUs (AMD EPYC, Intel Xeon).", "melt, quench and vibrations of the glass with PET-MAD, 6 runs (101 atoms): 1,865 to 2,825 s each on 4 vCPUs (AMD EPYC).", "r²SCAN relaxation of the glass in our DFT code, 6 runs (101 atoms): 283 to 578 s each on 16 vCPUs (AMD EPYC, Intel Xeon).", "levels of the glass in our DFT code, once with HSE06 and twice with dielectric-dependent PBE0, 6 runs (101 atoms): 199 to 437 s each on 16 vCPUs (AMD EPYC, Intel Xeon).", "melt and quench of the film with PET-MAD, 16 runs (156 atoms): 2,426 to 2,718 s each on 4 vCPUs (AMD EPYC).", "relaxation of the sheet on the film with PET-MAD and D3, 16 runs (192 atoms): 566 to 838 s each on 4 vCPUs (AMD EPYC).", "r²SCAN+rVV10 relaxation of the stack in our DFT code, 16 runs (192 atoms): 123 to 572 s each on 16 vCPUs (AMD EPYC, Intel Xeon)."]}